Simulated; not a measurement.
{"formula": "CsRh(HF2)F4", "space_group": "P-1", "property": "effective masses", "method": {"name": "r²SCAN without spin–orbit coupling or phonons, as the bare bands' conductivity masses, averaged over each edge's carriers at 300 K", "program": "The DFT code and BoltzTraP2 26.3.1"}, "notes": ["A carrier's mass is the harmonic mean over directions.", "The distance to the next band is the least at one k-point, among the states within 0.1 eV of the edge.", "A density-of-states mass is that of one band with both spins which would hold as many carriers.", "The moments are held in their order, which a real crystal may have lost at 300 K. Another order, even of nearly the same energy, can halve or double a heavy mass.", "Values are capped at 50 mₑ. A heavier mass is only rough, and the interpolation's noise can make it far too light.", "Coordinates of k are in the reciprocal axes of the conventional cell.", "The remaining notes are on the crystal's structure and ground state.", "r²SCAN can choose the wrong magnetic order, or give one to a crystal that really has none."], "caution": "Some of these results are doubtful; see the notes after them.", "values": {"electron_mass_mₑ": 30, "electron_masses_by_direction_mₑ": {"at 2° from [11−1]": 12, "at 15° from [111]": "over 50", "at 8° from [1−10]": "over 50"}, "electron_density_of_states_mass_mₑ": 16, "effective_density_of_conduction_states_at_300_K_per_cm3": 1.5e+21, "conduction_bottom_at": "zone-boundary point k = (0.5, 0, −0.5)", "distance_to_the_next_conduction_band_of_its_spin_eV": 1.85, "distance_to_the_conduction_bottom_of_the_other_spin_eV": 1.43, "hole_mass_mₑ": 11, "hole_masses_by_direction_mₑ": {"at 2° from the normal to the ac plane": 5.7, "at 3° from a": 12, "at 2° from the normal to the ab plane": "over 50"}, "hole_density_of_states_mass_mₑ": 8.8, "effective_density_of_valence_states_at_300_K_per_cm3": 6.6e+20, "valence_top_at": "zone-boundary point k = (0.5, 0, 0)", "distance_to_the_next_valence_band_of_its_spin_eV": 0.03, "distance_to_the_valence_top_of_the_other_spin_eV": 0.26}, "structure": {"cell": {"a": 5.226, "b": 5.166, "c": 5.503, "alpha": 88.29, "beta": 97.34, "gamma": 104.75}, "sites": [["Cs", "1a", 0, 0, 0], ["Rh", "1h", 0.5, 0.5, 0.5], ["H", "1f", -0.5, 0, 0.5], ["F", "2i", 0.1561, 0.2908, 0.5438], ["F", "2i", 0.3642, 0.6024, 0.1862], ["F", "2i", 0.4406, 0.8294, 0.6347]], "relaxed_in": "r²SCAN", "starting_structure": "a calculated one from the Alexandria database"}, "ground_state": {"method": "r²SCAN", "program": "dft", "energy_above_hull_meV_per_atom": 15, "magnetic_order": "ferromagnetic", "kind_of_order_is_decided_in_this_method": false}, "notes_on_the_results": {"notes": ["Electrons, whose edge lies at the zone-boundary point k = (0.5, 0, −0.5): 12.0 mₑ at 2° from [11−1], 77 at 15° from [111] and 360 at 8° from [1−10], with a harmonic mean of 30.2. Their density-of-states mass, that of one band with both spins which would hold as many carriers as all their valleys do, is 15.6 mₑ. At the edge's own wavevector, the next band of its spin lies 1.88 eV higher. Among the states within 0.1 eV of the edge, that vertical distance falls to about 1.85 eV. The other spin's edge lies about 1.43 eV higher.", "The valence band comes within 0.02 eV of its top at the zone-boundary point k = (0.5, 0, −0.5) too.", "Holes, whose edge lies at the zone-boundary point k = (0.5, 0, 0): 5.72 mₑ at 2° from the normal to the ac plane, 11.8 at 3° from a and 92 at 2° from the normal to the ab plane, with a harmonic mean of 11.1. Their band comes within 0.02 eV of that edge at the zone-boundary point k = (0.5, 0, −0.5), where the gap counts as direct. Their density-of-states mass, that of one band with both spins which would hold as many carriers as all their valleys do, is 8.80 mₑ. At the edge's own wavevector, the next band of its spin lies 0.27 eV lower. Among the states within 0.1 eV of the edge, that vertical distance falls to about 0.03 eV. The other spin's edge lies about 0.26 eV lower.", "The gap of these bands, 0.84 eV, is well under HSE06's, 2.60, so their edges may be other states than the real ones, or have other shapes.", "The remaining notes are on the crystal's structure and ground state.", "The crystal's relaxation moved far from the starting structure.", "The magnetic order is undecided, since the lowest states are too close to rank with confidence.", "The gap depends on the order: in r²SCAN and on the same k-points, another state, with opposed spins and no net moment, has a gap that is 0.09 eV wider.", "Without a U, the gap in r²SCAN of a compound with moments on an open d shell can be several times too narrow.", "The ground state leaves out spin–orbit coupling, which is strong on Rh, and can change or remove the moments, and with them the order and any gap."], "on_the_method": {"known_error": "We have no test on magnets or on bands as narrow as its electrons' and holes', whose masses depend strongly on the functional, and whose real carriers often hop as small polarons."}}, "run_times": {"this_property": ["r²SCAN single point with band energies, 5 runs (9 atoms, 320 k-points, spin-polarised): from 18 s (bands at 1 k-point) to 36 s (bands at 320 k-points) on 16 vCPUs (Intel Xeon), summing to 2.5 min.", "BoltzTraP2, band interpolation and Boltzmann transport (9 atoms, 5 bands, 454 irreducible k-points): 6 s on 4 vCPUs (Intel Xeon).", "Together these used 41 vCPU-minutes."]}}